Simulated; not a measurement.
{"formula": "Ti4Fe3Pt", "space_group": "P4/mmm", "property": "optical response and colour of a metal", "method": {"name": "r²SCAN", "program": "dft", "known_error": "In our tests on 21 metals, its reflectance near 633 nm missed the measured one by 4 percentage points in the median, but by 19 to 28 in copper, TiN and AuAl₂, and in an earlier test by 38 in VN."}, "notes": ["The spectrum is that of independent particles, without local fields or spin–orbit coupling. The free electrons' damping isn't calculated, but taken as 0.1 eV. The transitions between bands are smeared by 0.1 eV, and their lifetimes, which would smooth peaks and dips, are left out.", "A reflectance is a flat surface's at normal incidence, and the colour is that of its mirror reflection in daylight. They and ε are means over polarisations. The film is free-standing and has that mean ε, and the sunlight is AM1.5G. The sphere is far smaller than the wavelength, and a value for a range is a mean over photon energy. The dip is the lowest clear local minimum from 390 to 750 nm, and its place is only rough.", "These are the figures of the magnetic order that is given, and can change much with that order. The plasma energy and colour can be far off if the moments are false.", "The lowest plasmon is taken as the first energy at which ε₁ rises through zero with an ε₂ under 2, or under 5 if that zero is sharp. The strongest peak of energy loss can lie far higher. Over 8 eV ε₁ often grazes zero, so the plasmon can be many eV wide, and another zero could have counted. Its energy hasn't been tested against measurement.", "The remaining notes are on the crystal's structure and ground state.", "r²SCAN puts the magnetic metals Cr, Fe and Co too low in energy beside many of their compounds, so one that has been made can seem unstable, most of all where that element is among its competing phases.", "r²SCAN can give a metal moments that are too large, or that the real one lacks, and can choose the wrong order."], "structure": {"cell": {"a": 4.292, "c": 6.107}, "sites": [["Ti", "4i", 0, 0.5, 0.2392], ["Fe", "1a", 0, 0, 0], ["Fe", "1b", 0, 0, 0.5], ["Fe", "1c", 0.5, 0.5, 0], ["Pt", "1d", 0.5, 0.5, 0.5]], "relaxed_in": "r²SCAN", "starting_structure": "a calculated one from the Alexandria database"}, "values": {"unscreened_plasma_energy_of_free_electrons_eV": 4.5, "polarisation_of_plasmon_and_onset": "none, as they are those of the mean ε", "lowest_plasmon_eV": 13.99, "interband_onset_eV": null, "reflectance_percent": {"450 nm": 45, "550 nm": 50, "633 nm": 53, "650 nm": 54}, "permittivity_at_633_nm": {"ε1": 0.12, "ε2": 20}, "dip_in_reflectance": {"wavelength_nm": 450, "reflectance_percent": 45}, "interband_ε2": {"0.5 eV": 37, "0.75 eV": 36, "1 eV": 33, "1.25 eV": 31, "1.5 eV": 31, "2 eV": 19, "3 eV": 19, "5 eV": 9.9}, "colour_CIELAB": {"L*": 76, "a*": 1, "b*": 5, "C*": 5}, "sunlight_absorbed_by_an_opaque_piece_percent": 43, "daylight_through_a_10_nm_film_percent": 25, "width_of_hyperbolic_range_eV": 0.0, "absorption_of_a_small_sphere_in_water_um2_per_um3": {"400 to 700 nm": 12, "700 to 1350 nm": 4.7}, "mean_interband_ε2_from_800_to_2500_nm": 33}, "ground_state": {"method": "r²SCAN", "program": "dft", "energy_above_hull_meV_per_atom": 21, "magnetic_order": "ferrimagnetic"}, "notes_on_the_results": {"notes": ["The free electrons' plasma energy is 4.50 eV (4.5 across c and 4.6 along c). The mean ε₁ first rises through zero at 0.99 eV, but with an ε₂ of 35 that is too damped to count as a plasmon. The lowest zero that is sharp, or has little loss, is the plasmon at 13.99 eV.", "Up to 8 eV, the mean ε₂ of the transitions between bands has a local peak of 23 at 3.4 eV. It is already over 1 at 0.3 eV, the lowest energy that is looked at, so no onset is given. A clear window, in which it stays under 1 just above the plasmon, is looked for only where the plasmon lies under 5 eV.", "At 633 nm, by axis, ε is 1.0 + 19i across c and −1.7 + 21i along c. Depending on the polarisation, it reflects 52% across c and 56% along c, a contrast of 4 points.", "The absorption of a small sphere of it in water has no strong, clear peak between 0.5 and 5 eV, but rises to 53 μm² per μm³ by 5 eV. The sphere's plasmon needs ε₁ near −3.5 and a small ε₂.", "From 1.90 eV to 2.14 eV, ε₁ is negative for one polarisation and positive for another, and that is the widest of several such stretches. But to count as hyperbolic it has to be larger in size than ε₂ in both, and no such range is 0.05 eV wide. Within that stretch it comes nearest at 1.99 eV, where ε is 1.4 + 19i across c and −1.5 + 21i along c."]}, "run_times": {"this_property": ["r²SCAN single point with independent-particle optics (8 atoms, 768 k-points, 384-point k-mesh for the optics, 136 bands, k·p interpolation between the k-points, spin-polarised): 3.8 min on 4 vCPUs (Intel Xeon)."]}}